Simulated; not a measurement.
{"material": "amorphous Al₂Zn₂O₅ on monolayer MoS₂", "family": "amorphous insulators on monolayer channels", "design": {"channel": "MoS2", "host": "Zn", "guest": "Al", "share": 0.5, "nitrogen": 0}, "what": "one periodic stack of amorphous Al₂Zn₂O₅ and monolayer MoS₂, with two interfaces", "formula": "Al32Mo12Zn32H8O84S24", "method": "A stack is periodic, with one perfect trigonal prismatic sheet of 12 formula units between the two faces of a film of the insulator. The film was melted and quenched alone by the learned potential PET-MAD, with every mass set to 25 u, and four hydrogens on each face, which extra anions balance (two H₂O in an oxide). Restraints kept it within 21 Å, the anions apart, and each hydrogen on an anion near its face. That potential, with D3's dispersion, laid the sheet on the film and set the stack's height. Then r²SCAN+rVV10 relaxed its atoms for up to about eight steps at Γ, and r²SCAN at one other k-point lined up the sheet and the film's middle by the potentials at their atoms. The insulator's edges are medians over 6 cells of the glass alone, which PET-MAD quenched and r²SCAN relaxed. They are from PBE0 with 1/ε∞ of exact exchange, in one snapshot of PET-MAD's zero-point and 300 K vibrations. The sheet is cut from the 2H crystal, as r²SCAN+rVV10 relaxes that. Its edges are the free sheet's in HSE06, each moved as spin–orbit coupling moves r²SCAN's. The code is our DFT code, but for the crystal, the spin–orbit shifts and the glass's ε∞, which are VASP's.", "check_against_measurements": {"summary": "This method failed its check, against 20 barriers for holes by photoemission on MoS₂ and WS₂ of one or more layers. A change of insulator was 1.31 eV off (root mean square), where 0.5 was allowed and predicting no change gives 1.28. The values were 1.0 eV off, and the worst, one each of TiO₂ and ZnO, 2.5 eV. Three changes of channel on silica were 0.95 eV off, against 0.57. Six conduction edges by internal photoemission were from 0.4 eV too low to 1.4 eV too high. These figures are from before hydrogen was tethered to the anions in the melt. The channel's gap, which the barrier for electrons subtracts, is unchecked, as are the density, the permittivity and the bonds.", "properties": {}}, "caveats": ["The barriers rest on the dipoles of the film's faces, which the potential and the assumed amount of hydrogen set, and the standard errors leave that out. The potential feels no long-range field, and nothing keeps a film unpolarised. So a stack's barriers are for the film's middle, between faces whose own can differ by 2 eV. An insulator that is grown on a sheet may meet it quite differently, and its screening of the sheet's gap isn't included.", "A stack has a gap if r²SCAN gives it over 0.3 eV at its one k-point. The others are averaged in, and the mean is unsound if they are the majority.", "By our own rule, a cell is partly crystallised if its cations' strongest Bragg peak is over half a perfect crystal's. Glassy ones have 0.15 to 0.4 of it, and some lie between.", "The hybrid's gaps of these glasses can miss those of real films by about 2 eV either way. Silica's is 9.9 eV against a measured 8.9 (Afanas'ev and Stesmans, 2000).", "The quick quench leaves defects in some films, such as molecules of water, or silicon with under four anions."], "against_photoemission": "This very pair wasn't compared. In the check's Al₂O₃ on monolayer MoS₂, the insulator's conduction edge over the channel's valence edge is 0.31 eV above one group's measured value, and the barrier for holes is 0.61 eV below one group's measured value. In the check's Al₂O₃ on multilayer MoS₂, the barrier for holes is within 0.1 eV of the median of 2 series of measurements (whose values span 0.0 eV). In the check's Al₀.₅₇Hf₀.₄₃O₁.₇₂ on multilayer MoS₂, the barrier for holes is 0.18 eV below one group's measured value. In the check's Al₀.₇₁Hf₀.₂₉O₁.₆₅ on multilayer MoS₂, the barrier for holes is 0.25 eV below one group's measured value. In the check's ZnO on multilayer MoS₂, the barrier for holes is 2.50 eV below one group's measured value. This design may miss by another amount.", "this_stack": {"electron_barrier_ev": 1.417, "hole_barrier_ev": 1.796, "r2scan_gap_at_one_k_point_ev": 2.012}, "mean_of_all_stacks": {"electron_barrier_ev": 1.487, "hole_barrier_ev": 1.724, "percent_with_a_gap": 100.0}, "partly_crystallised": false, "strongest_bragg_peak_of_the_cations": 0.206, "closest_pair_across_without_hydrogen": {"atoms": "S–O", "angstrom": 2.87}, "hydrogens_on_no_anion": 0, "oxygens_with_two_or_more_hydrogens": 0, "quench_ps": 15.0, "structure_from_learned_potential": {"lattice_angstrom": [[11.0, 0.0, 0.0], [-5.5, 9.526, 0.0], [0.0, 0.0, 26.317]], "sites_fractional": [["Mo", 0.1629, 0.6764, 0.0548], ["S", 0.8301, 0.344, 0.9959], ["S", 0.8306, 0.3444, 0.1142], ["Mo", 0.33, 0.0107, 0.056], ["S", 0.9962, 0.6768, 0.9959], ["S", 0.9967, 0.6761, 0.1143], ["Mo", 0.1634, 0.1768, 0.0553], ["S", 0.83, 0.8429, 0.9962], ["S", 0.8291, 0.8432, 0.1144], ["Mo", 0.3305, 0.5099, 0.0546], ["S", 0.996, 0.177, 0.9965], ["S", 0.9964, 0.1773, 0.1145], ["Mo", 0.497, 0.8426, 0.0545], ["S", 0.1643, 0.5107, 0.9953], ["S", 0.1649, 0.5111, 0.1136], ["Mo", 0.4967, 0.3445, 0.0555], ["S", 0.1637, 0.0079, 0.9974], ["S", 0.1609, 0.0096, 0.1143], ["Mo", 0.663, 0.676, 0.0552], ["S", 0.3306, 0.343, 0.996], ["S", 0.3294, 0.3439, 0.1143], ["Mo", 0.8293, 0.0095, 0.0553], ["S", 0.4973, 0.676, 0.9956], ["S", 0.496, 0.6763, 0.1138], ["Mo", 0.6642, 0.1769, 0.0551], ["S", 0.3297, 0.8455, 0.9967], ["S", 0.3308, 0.8432, 0.1136], ["Mo", 0.8296, 0.5103, 0.0551], ["S", 0.4967, 0.1774, 0.9968], ["S", 0.4991, 0.1788, 0.1139], ["Mo", 0.9953, 0.8418, 0.0554], ["S", 0.6624, 0.5096, 0.9964], ["S", 0.6635, 0.5105, 0.1145], ["Mo", 0.9971, 0.3444, 0.0552], ["S", 0.6635, 0.01, 0.9956], ["S", 0.6624, 0.0091, 0.114], ["Zn", 0.3815, 0.2244, 0.7904], ["Zn", 0.453, 0.5339, 0.8204], ["Al", 0.1998, 0.0072, 0.5653], ["Al", 0.1098, 0.6763, 0.4617], ["O", 0.5951, 0.3217, 0.4524], ["O", 0.0368, 0.0365, 0.4603], ["O", 0.4241, 0.12, 0.8761], ["Zn", 0.2405, 0.4883, 0.6087], ["Al", 0.948, 0.263, 0.2479], ["O", 0.0656, 0.5568, 0.5131], ["Al", 0.8767, 0.6515, 0.7364], ["Al", 0.7744, 0.7953, 0.8068], ["O", 0.0153, 0.8921, 0.5805], ["O", 0.1851, 0.1538, 0.8063], ["Zn", 0.8356, 0.593, 0.3143], ["O", 0.8538, 0.2727, 0.6772], ["Zn", 0.708, 0.2199, 0.4657], ["Zn", 0.2418, 0.1632, 0.2498], ["O", 0.3245, 0.293, 0.4735], ["Zn", 0.4198, 0.728, 0.4462], ["O", 0.3618, 0.7985, 0.8883], ["O", 0.6852, 0.5718, 0.2724], ["Zn", 0.6021, 0.219, 0.5633], ["Al", 0.1622, 0.6532, 0.6544], ["O", 0.041, 0.3647, 0.5937], ["Al", 0.5018, 0.3742, 0.4901], ["Zn", 0.649, 0.9641, 0.5078], ["Al", 0.0219, 0.3437, 0.7122], ["Al", 0.105, 0.0104, 0.8493], ["O", 0.8594, 0.7224, 0.6787], ["O", 0.8421, 0.4843, 0.7216], ["O", 0.5332, 0.0634, 0.5055], ["O", 0.0573, 0.2097, 0.6968], ["O", 0.542, 0.8576, 0.3979], ["O", 0.2377, 0.5285, 0.3183], ["O", 0.3488, 0.3654, 0.2565], ["Zn", 0.5253, 0.382, 0.2778], ["Al", 0.3633, 0.3334, 0.5856], ["Zn", 0.0434, 0.8289, 0.647], ["O", 0.3517, 0.0718, 0.4161], ["O", 0.5008, 0.324, 0.5544], ["O", 0.0388, 0.7591, 0.7657], ["Zn", 0.8559, 0.4445, 0.6473], ["O", 0.6793, 0.4452, 0.637], ["O", 0.4994, 0.9592, 0.8155], ["O", 0.0271, 0.3307, 0.3796], ["O", 0.1111, 0.6264, 0.398], ["Al", 0.3713, 0.9967, 0.4726], ["O", 0.255, 0.0453, 0.3015], ["O", 0.5192, 0.3967, 0.8248], ["Al", 0.8534, 0.232, 0.3588], ["Zn", 0.0102, 0.7212, 0.8435], ["O", 0.0719, 0.8545, 0.3909], ["O", 0.5776, 0.5547, 0.4816], ["O", 0.9926, 0.7374, 0.4826], ["O", 0.0968, 0.4311, 0.2331], ["Zn", 0.1645, 0.2833, 0.8544], ["O", 0.3023, 0.6867, 0.6137], ["O", 0.7938, 0.3019, 0.5335], ["Al", 0.3299, 0.1362, 0.357], ["O", 0.5522, 0.129, 0.6317], ["Al", 0.853, 0.8976, 0.5859], ["O", 0.6232, 0.1928, 0.7375], ["O", 0.5749, 0.6224, 0.6734], ["O", 0.2966, 0.8466, 0.3279], ["O", 0.2883, 0.8089, 0.4744], ["O", 0.4978, 0.2798, 0.3422], ["O", 0.2896, 0.4761, 0.8621], ["Zn", 0.5231, 0.8205, 0.853], ["Al", 0.3338, 0.9543, 0.2689], ["Al", 0.9355, 0.106, 0.4863], ["O", 0.4991, 0.7775, 0.5182], ["O", 0.2088, 0.1795, 0.3822], ["O", 0.6175, 0.7271, 0.842], ["O", 0.0538, 0.5698, 0.8534], ["Al", 0.6342, 0.3396, 0.3875], ["O", 0.5261, 0.0326, 0.2808], ["Al", 0.4331, 0.4756, 0.7015], ["O", 0.0408, 0.2859, 0.4972], ["Zn", 0.5524, 0.6424, 0.5405], ["O", 0.2663, 0.7898, 0.2333], ["O", 0.6174, 0.291, 0.2358], ["Zn", 0.2319, 0.6058, 0.8763], ["Zn", 0.1427, 0.609, 0.2665], ["O", 0.7642, 0.8821, 0.7519], ["Zn", 0.2438, 0.4093, 0.4849], ["Al", 0.9453, 0.3984, 0.8354], ["O", 0.7256, 0.7157, 0.5843], ["O", 0.8388, 0.999, 0.5386], ["Zn", 0.554, 0.2771, 0.6777], ["O", 0.7827, 0.0808, 0.4553], ["O", 0.1829, 0.9029, 0.8555], ["O", 0.5275, 0.9235, 0.7037], ["O", 0.0739, 0.2158, 0.2754], ["Zn", 0.336, 0.7824, 0.5489], ["O", 0.3181, 0.0553, 0.214], ["O", 0.2839, 0.5403, 0.432], ["O", 0.7757, 0.3789, 0.8195], ["Al", 0.1678, 0.5016, 0.3808], ["O", 0.023, 0.6631, 0.3027], ["Zn", 0.3938, 0.9331, 0.6434], ["Zn", 0.6942, 0.6157, 0.4252], ["O", 0.0077, 0.6243, 0.6193], ["O", 0.4229, 0.576, 0.7512], ["Al", 0.6812, 0.1751, 0.2549], ["Al", 0.7877, 0.3298, 0.7545], ["Al", 0.6997, 0.4878, 0.8298], ["Al", 0.9727, 0.8567, 0.4408], ["Zn", 0.6857, 0.0908, 0.6711], ["Al", 0.2151, 0.401, 0.2728], ["O", 0.1309, 0.5095, 0.6897], ["O", 0.2773, 0.9079, 0.5837], ["Al", 0.3599, 0.9446, 0.8591], ["Zn", 0.9926, 0.6779, 0.5513], ["O", 0.7565, 0.6297, 0.7844], ["O", 0.9323, 0.8797, 0.8391], ["O", 0.8455, 0.0683, 0.35], ["O", 0.8347, 0.2781, 0.2958], ["Zn", 0.9262, 0.993, 0.71], ["Zn", 0.0464, 0.1569, 0.351], ["Zn", 0.5733, 0.7638, 0.7219], ["Al", 0.1778, 0.9027, 0.7356], ["O", 0.2395, 0.158, 0.6004], ["Al", 0.7083, 0.6186, 0.6408], ["O", 0.7227, 0.2448, 0.3905], ["O", 0.8006, 0.8108, 0.4276], ["Zn", 0.9596, 0.1898, 0.6256], ["O", 0.3293, 0.3953, 0.6459], ["O", 0.8468, 0.9939, 0.64], ["Zn", 0.7404, 0.9333, 0.4003], ["O", 0.1054, 0.9875, 0.6987], ["O", 0.353, 0.4697, 0.5518], ["Al", 0.4992, 0.018, 0.7547], ["O", 0.9738, 0.2784, 0.8704], ["Zn", 0.4923, 0.9195, 0.3419], ["Al", 0.9775, 0.3785, 0.5335], ["Al", 0.2248, 0.1276, 0.4468], ["O", 0.1185, 0.1201, 0.9021], ["O", 0.7976, 0.1647, 0.2116], ["O", 0.4184, 0.3066, 0.7169], ["Al", 0.1283, 0.7627, 0.3544], ["O", 0.2484, 0.0343, 0.5018], ["Zn", 0.2224, 0.1897, 0.6793], ["O", 0.2127, 0.8174, 0.6838], ["O", 0.9477, 0.3327, 0.7728], ["O", 0.8109, 0.5917, 0.8804], ["O", 0.3431, 0.0257, 0.7579], ["O", 0.7377, 0.5204, 0.376], ["H", 0.666, 0.3492, 0.2071], ["H", 0.2629, 0.7948, 0.1968], ["H", 0.7063, 0.6099, 0.2386], ["H", 0.3816, 0.0928, 0.1857], ["H", 0.7857, 0.6486, 0.9007], ["H", 0.9594, 0.2637, 0.9065], ["H", 0.5227, 0.1846, 0.8795], ["H", 0.1987, 0.1456, 0.9236]]}, "structure_after_r2scan": {"lattice_angstrom": [[11.0, 0.0, 0.0], [-5.5, 9.526, 0.0], [0.0, 0.0, 26.317]], "sites_fractional": [["Mo", 0.1479, 0.6926, 0.0528], ["S", 0.8151, 0.3595, 0.9933], ["S", 0.8145, 0.3589, 0.1124], ["Mo", 0.3149, 0.0256, 0.0539], ["S", 0.9814, 0.6932, 0.9938], ["S", 0.981, 0.6911, 0.1128], ["Mo", 0.1478, 0.1923, 0.0532], ["S", 0.8153, 0.8592, 0.9938], ["S", 0.8131, 0.8587, 0.1127], ["Mo", 0.3146, 0.5258, 0.0524], ["S", 0.9808, 0.1925, 0.9943], ["S", 0.9812, 0.1927, 0.1126], ["Mo", 0.4813, 0.8589, 0.0521], ["S", 0.1481, 0.5264, 0.9931], ["S", 0.149, 0.5266, 0.112], ["Mo", 0.4812, 0.3596, 0.0529], ["S", 0.1478, 0.0227, 0.9957], ["S", 0.1473, 0.0258, 0.1131], ["Mo", 0.6477, 0.6925, 0.0528], ["S", 0.3144, 0.3584, 0.9935], ["S", 0.3145, 0.3597, 0.1124], ["Mo", 0.814, 0.0257, 0.0532], ["S", 0.4815, 0.6923, 0.9928], ["S", 0.4806, 0.6924, 0.1119], ["Mo", 0.6487, 0.1922, 0.0526], ["S", 0.314, 0.8603, 0.9936], ["S", 0.3155, 0.8586, 0.1118], ["Mo", 0.8146, 0.5256, 0.0528], ["S", 0.4805, 0.1919, 0.9936], ["S", 0.4834, 0.1941, 0.1117], ["Mo", 0.9803, 0.8581, 0.0539], ["S", 0.6476, 0.5256, 0.9935], ["S", 0.6479, 0.526, 0.1123], ["Mo", 0.9815, 0.3597, 0.0532], ["S", 0.6484, 0.0256, 0.993], ["S", 0.6467, 0.0249, 0.1121], ["Zn", 0.3944, 0.2587, 0.8009], ["Zn", 0.4589, 0.5586, 0.8242], ["Al", 0.2071, 0.9994, 0.5663], ["Al", 0.1121, 0.6648, 0.4622], ["O", 0.6002, 0.3116, 0.4533], ["O", 0.0403, 0.0261, 0.4597], ["O", 0.4339, 0.1457, 0.8543], ["Zn", 0.2491, 0.4811, 0.6095], ["Al", 0.9519, 0.2527, 0.2474], ["O", 0.068, 0.5467, 0.5139], ["Al", 0.8713, 0.647, 0.7383], ["Al", 0.776, 0.8082, 0.8065], ["O", 0.0222, 0.8808, 0.5805], ["O", 0.1933, 0.1765, 0.8064], ["Zn", 0.842, 0.5831, 0.316], ["O", 0.8567, 0.2672, 0.6737], ["Zn", 0.7129, 0.209, 0.4661], ["Zn", 0.2445, 0.1506, 0.2505], ["O", 0.3299, 0.2849, 0.4721], ["Zn", 0.4226, 0.7178, 0.4464], ["O", 0.3609, 0.8196, 0.8762], ["O", 0.6901, 0.5589, 0.274], ["Zn", 0.6047, 0.2081, 0.5633], ["Al", 0.1597, 0.6433, 0.6543], ["O", 0.0516, 0.3584, 0.5941], ["Al", 0.505, 0.3628, 0.491], ["Zn", 0.6528, 0.9532, 0.5079], ["Al", 0.0125, 0.3365, 0.7147], ["Al", 0.107, 0.0291, 0.8478], ["O", 0.8622, 0.7192, 0.6799], ["O", 0.8216, 0.4748, 0.7237], ["O", 0.537, 0.0523, 0.5058], ["O", 0.0571, 0.2068, 0.7012], ["O", 0.5445, 0.8459, 0.3975], ["O", 0.2412, 0.5165, 0.3184], ["O", 0.3525, 0.3533, 0.2562], ["Zn", 0.528, 0.3719, 0.2798], ["Al", 0.3668, 0.3212, 0.5882], ["Zn", 0.047, 0.8275, 0.6491], ["O", 0.354, 0.0594, 0.4166], ["O", 0.4999, 0.3088, 0.5549], ["O", 0.0346, 0.7453, 0.7674], ["Zn", 0.8547, 0.4391, 0.6492], ["O", 0.6791, 0.4398, 0.6365], ["O", 0.5527, 0.0007, 0.8186], ["O", 0.03, 0.3197, 0.3792], ["O", 0.1149, 0.6157, 0.3982], ["Al", 0.3741, 0.986, 0.4737], ["O", 0.2577, 0.032, 0.3014], ["O", 0.5277, 0.4277, 0.8356], ["Al", 0.8562, 0.22, 0.3587], ["Zn", 0.0194, 0.7363, 0.8453], ["O", 0.0739, 0.8429, 0.3896], ["O", 0.5849, 0.544, 0.4838], ["O", 0.9951, 0.7271, 0.4821], ["O", 0.1018, 0.4206, 0.2326], ["Zn", 0.1665, 0.302, 0.8543], ["O", 0.303, 0.676, 0.6153], ["O", 0.7974, 0.2874, 0.5348], ["Al", 0.3322, 0.1223, 0.3572], ["O", 0.5489, 0.1248, 0.6329], ["Al", 0.8616, 0.8907, 0.5854], ["O", 0.6175, 0.1891, 0.7373], ["O", 0.5775, 0.6158, 0.6741], ["O", 0.3011, 0.8348, 0.3274], ["O", 0.2904, 0.7983, 0.475], ["O", 0.5002, 0.2661, 0.3428], ["O", 0.2905, 0.4934, 0.8639], ["Zn", 0.5401, 0.8481, 0.8558], ["Al", 0.3377, 0.9433, 0.2687], ["Al", 0.9391, 0.096, 0.486], ["O", 0.5012, 0.7662, 0.5187], ["O", 0.2118, 0.1671, 0.3818], ["O", 0.6258, 0.7451, 0.8452], ["O", 0.0486, 0.5754, 0.8547], ["Al", 0.6368, 0.3266, 0.3881], ["O", 0.5296, 0.0217, 0.28], ["Al", 0.4373, 0.4723, 0.7046], ["O", 0.0444, 0.2754, 0.4979], ["Zn", 0.5572, 0.6334, 0.5412], ["O", 0.2678, 0.7799, 0.2324], ["O", 0.6185, 0.2787, 0.2353], ["Zn", 0.234, 0.6258, 0.8721], ["Zn", 0.149, 0.5986, 0.267], ["O", 0.7634, 0.8852, 0.7499], ["Zn", 0.2478, 0.399, 0.4862], ["Al", 0.9404, 0.4039, 0.8374], ["O", 0.7307, 0.7102, 0.5849], ["O", 0.8417, 0.9868, 0.5376], ["Zn", 0.5556, 0.2773, 0.679], ["O", 0.7865, 0.0702, 0.4548], ["O", 0.1839, 0.9225, 0.8554], ["O", 0.5349, 0.9212, 0.7023], ["O", 0.0771, 0.2044, 0.2751], ["Zn", 0.3385, 0.7702, 0.5494], ["O", 0.3242, 0.046, 0.2125], ["O", 0.2872, 0.5291, 0.4326], ["O", 0.769, 0.3877, 0.8249], ["Al", 0.1716, 0.4905, 0.3811], ["O", 0.0282, 0.652, 0.3025], ["Zn", 0.3948, 0.9268, 0.6438], ["Zn", 0.7003, 0.6018, 0.4272], ["O", 0.0058, 0.6147, 0.6194], ["O", 0.428, 0.5787, 0.7524], ["Al", 0.685, 0.1651, 0.2547], ["Al", 0.7715, 0.3292, 0.761], ["Al", 0.7068, 0.5098, 0.8358], ["Al", 0.9759, 0.8462, 0.4398], ["Zn", 0.6865, 0.0947, 0.6712], ["Al", 0.2187, 0.3893, 0.2726], ["O", 0.121, 0.5039, 0.6933], ["O", 0.2848, 0.8994, 0.583], ["Al", 0.3611, 0.9613, 0.8416], ["Zn", 0.9961, 0.6725, 0.5515], ["O", 0.7583, 0.6403, 0.7867], ["O", 0.9355, 0.9016, 0.8364], ["O", 0.8489, 0.0567, 0.3494], ["O", 0.8384, 0.2671, 0.2955], ["Zn", 0.9316, 0.9912, 0.7108], ["Zn", 0.0495, 0.145, 0.3511], ["Zn", 0.5771, 0.761, 0.7196], ["Al", 0.1781, 0.8831, 0.738], ["O", 0.2418, 0.1464, 0.6035], ["Al", 0.7117, 0.614, 0.6411], ["O", 0.7243, 0.231, 0.3902], ["O", 0.8034, 0.7977, 0.4264], ["Zn", 0.969, 0.1859, 0.627], ["O", 0.3339, 0.3847, 0.6491], ["O", 0.8664, 0.9898, 0.6393], ["Zn", 0.7433, 0.9212, 0.4], ["O", 0.1168, 0.9847, 0.705], ["O", 0.3586, 0.4577, 0.5536], ["Al", 0.5154, 0.0109, 0.7561], ["O", 0.9728, 0.2857, 0.8712], ["Zn", 0.4968, 0.9095, 0.3416], ["Al", 0.9821, 0.3687, 0.5347], ["Al", 0.2287, 0.1179, 0.4469], ["O", 0.1201, 0.1379, 0.9014], ["O", 0.8015, 0.1566, 0.2107], ["O", 0.4261, 0.3067, 0.7239], ["Al", 0.1329, 0.7516, 0.3543], ["O", 0.2532, 0.0273, 0.5026], ["Zn", 0.2238, 0.1863, 0.6849], ["O", 0.2107, 0.8098, 0.6827], ["O", 0.9325, 0.3312, 0.7747], ["O", 0.825, 0.6205, 0.8836], ["O", 0.3379, 0.9614, 0.77], ["O", 0.741, 0.507, 0.3766], ["H", 0.681, 0.3502, 0.2119], ["H", 0.2608, 0.7872, 0.1962], ["H", 0.7055, 0.607, 0.2421], ["H", 0.4079, 0.1073, 0.1937], ["H", 0.8026, 0.6869, 0.8988], ["H", 0.9578, 0.2634, 0.9069], ["H", 0.5337, 0.1987, 0.8601], ["H", 0.2013, 0.1635, 0.9222]]}, "definitions": "The barrier for holes is the channel's valence edge less the insulator's, and that for electrons is the insulator's conduction edge less the channel's. By our own rule, the glass's valence edge passes over one filled level for every 20 anions, which in oxides usually puts it 0.2 to 0.7 eV under the highest, and with nitrogen can put it further. Its conduction edge passes over up to as many empty levels that are spread over fewer than ten atoms.", "run_times": ["r²SCAN and HSE06 on the channel in our DFT code, 2 runs (3 to 12 atoms): 8 to 30 s each on 16 vCPUs (AMD EPYC, Intel Xeon).", "melt, quench and vibrations of the glass with PET-MAD, 6 runs (135 atoms): 1,698 to 4,208 s each on 4 vCPUs (AMD EPYC, Intel Xeon).", "r²SCAN relaxation of the glass in our DFT code, 6 runs (135 atoms): 118 to 865 s each on 16 vCPUs (AMD EPYC, Intel Xeon).", "levels of the glass in our DFT code, once with HSE06 and twice with dielectric-dependent PBE0, 6 runs (135 atoms): 339 to 530 s each on 16 vCPUs (AMD EPYC).", "melt and quench of the film with PET-MAD, 16 runs (156 atoms): 2,722 to 3,542 s each on 4 vCPUs (AMD EPYC).", "relaxation of the sheet on the film with PET-MAD and D3, 16 runs (192 atoms): 444 to 958 s each on 4 vCPUs (AMD EPYC).", "r²SCAN+rVV10 relaxation of the stack in our DFT code, 16 runs (192 atoms): 67 to 152 s each on 16 vCPUs (AMD EPYC, Intel Xeon)."]}